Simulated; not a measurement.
{"layers_of": "Cl", "formula": "Cl", "series": "Only the coverage changes.", "face": "ScSi(010)", "about": "Part of a network of reactions for the thermal atomic layer deposition of ScSi on itself. The slab was cut from the crystal at rev-vdW-DF2's lattice (a = 3.975, b = 9.870, c = 3.658 Å), and is 7.6 Å thick, with its lowest 50% of atoms held and Sc and Si outermost. In rev-vdW-DF2 it had the lowest surface energy of 26 endings of 9 low-index faces that aren't polar, each in its smallest cell, at chemical potentials midway between those of the film's equilibria with its two neighbouring solids. In rev-vdW-DF2's tests of this slab with Cl, CO and an adatom, a finer k-mesh than the energies' moved an energy of adsorption by up to 0.01 eV (0.6%), a wider cell (where the site was the same) by 0.007 eV (0.3%), and more held layers by 0.02 eV (1.1%), where the percentages are of those energies' mean size. Its low work function can bring the program's warning of density in the vacuum, but 7.5 Å more vacuum moved the energies of HN(CH₃)₂, CH₃ and Br by at most 0.001 eV (0.1% of their binding).", "method": "Plane-wave PAW DFT in our DFT code. rev-vdW-DF2 made the structures and vibrations, from starts that learned potentials proposed, and r²SCAN+rVV10, optB88-vdW and RPBE are single points on those structures. optB88-vdW is close kin to rev-vdW-DF2, so their agreement shows little. RPBE has no dispersion, so it binds large fragments too weakly, to the slab and to each other. A star marks what is adsorbed. Energies are electronic, with no zero-point energy unless they say so. PET-MAD ran with D3 dispersion. The slab is Sc32Si32, with its lowest 32 atoms held, in a cell of 1.16 nm² by 22.5 Å, with a dipole correction. Its k-mesh is 2×2 shifted for structures and 3×3 for energies, which are extrapolated from a Gaussian smearing of 0.2 eV. Each energy had a search for lower electronic states. rev-vdW-DF2's also tested for a magnet, and the other methods have spin only where it found one. Each layer is the lowest that was found with every copy whole and touching the slab, and with no atom of the slab over about 1.8 Å from its site. It has to repeat with the cell, so an order that doesn't fit is missed. Copies may not come within bonding distance, of about 1.25 single bonds, except by metal, Si or B atoms, or as bare P. Nothing here tests a layer against breaking up, or against a compound of the film.", "known_errors": ["Against 9 binding energies of H, O and small molecules on Ru, Rh and Ir, derived from measurements, the mean absolute error was 0.33 eV (29% of the mean size) in rev-vdW-DF2, 0.49 (43%) in r²SCAN+rVV10, 0.33 (29%) in optB88-vdW and 0.29 (25%) in RPBE. In rev-vdW-DF2, all of them were too strong. RPBE's error is mostly that of NH₃ and two alkanes, which it binds too weakly or not at all. In rev-vdW-DF2, 7 differences between them of over 0.2 eV (0.61 on average) were 25% off, and 100% had the right sign. So rev-vdW-DF2 missed our pass mark (0.2 eV and 25%, with differences under 50% off and 85% right in sign). Trends between faces are barely tested. No measured case had a halogen, a precursor or a large ligand, or was on Mo or a compound.", "Against the 7 densest layers seen in vacuum on Ru and Rh, the mean absolute error was 0.10 of a layer (17% of the mean size) in rev-vdW-DF2, 0.14 (23%) in r²SCAN+rVV10, 0.10 (17%) in optB88-vdW and 0.08 (14%) in RPBE. Ours end where one more molecule binds by under 30 kT, partly at assumed temperatures, and Cl's and Br's were 56% and 31% too dense in rev-vdW-DF2, though slow sticking may limit the measured ones. Against 2 measured falls of binding with coverage on Ru, the mean absolute error was 0.18 eV (41% of the mean size) in rev-vdW-DF2, 0.15 (34%) in r²SCAN+rVV10, 0.18 (40%) in optB88-vdW and 0.07 (16%) in RPBE. So rev-vdW-DF2 met our pass mark (20% in the layers, and 0.2 eV and 50% in the falls). No measured case was of a large ligand, or on Mo or a compound.", "For 42 random fragments and faces, a search twice as long from another seed differed by 0.010 eV a copy on average over 216 counts (4% of their mean change with coverage), and 0.24 at worst, where no atom of the slab had moved by over 0.8 Å. Where one had, it was 0.037 eV a copy on average over 69 counts (11% of their mean change with coverage), and 0.23 at worst.", "In 54 random cases with no spin in the narrower cells, VASP's r²SCAN+rVV10 gave the changes in a copy's mean energy with coverage within 0.011 eV of this program's on average (2.4% of their mean size), and 0.05 eV at worst."], "search": "At each count the learned potential PET-MAD began 64 to 80 relaxations, of ordered and random arrangements and of changes to the lowest. Another learned potential also ranked the lowest, with short anneals. DFT relaxed up to 5 of each count, and a lower one may exist.", "reaction": "½ Cl2(g) → Cl*", "how_to_read": "A further copy's energy is the mean for those added since the row before. Structures have z from the clean slab's highest atom. Only the last listed copy vibrates, with everything else still, and it needn't be a typical one.", "clean_face_in_rev-vdW-DF2": {"sides_Å": [[10.8, 0.0], [-0.9, 10.77]], "repeats_of_its_smallest_cell": 8, "work_function_eV": 2.93, "highest_atoms_Å": "Si 6.81 7.40 -2.08; Si 1.41 7.40 -2.08; Si 4.34 4.71 -2.08; Si 7.26 2.02 -2.08; Si 9.74 4.71 -2.08; Si 1.86 2.02 -2.08; Si 3.89 10.10 -2.08; Si 9.29 10.10 -2.08; Si 5.58 6.06 -0.42; Si 0.17 6.06 -0.42; Si 3.10 3.37 -0.42; Si 6.02 0.67 -0.42; Si 8.50 3.37 -0.42; Si 0.62 0.67 -0.42; Si 2.65 8.75 -0.42; Si 8.05 8.75 -0.42; Sc 8.28 6.06 0.00; Sc 2.87 6.06 0.00; Sc 5.80 3.37 0.00; Sc 8.72 0.67 0.00; Sc 0.40 3.37 0.00; Sc 3.32 0.67 0.00; Sc 5.35 8.75 0.00; Sc -0.05 8.75 0.00"}, "layers": [{"copies": 1, "per_nm²": 0.9, "each_further_copy_eV": {"rev-vdW-DF2": -3.42, "r²SCAN+rVV10": -3.65, "optB88-vdW": -3.51, "RPBE": -3.18, "range": "0.47 eV, 14% of their mean size (0.23 eV without RPBE)", "signs": "agree"}, "in_rev-vdW-DF2": {"copies_by_their_bonds": {"Cl to 2 Sc": 1}, "bonds_to_the_slab_Å": {"Cl–Sc": "2.62"}, "mean_bader_charge_e": -0.77, "work_function_eV": 3.4, "largest_move_of_a_slab_atom_Å": 0.22, "the_last_copy's_wavenumbers_cm-1": "95 98 205", "structure_Å": "Cl 7.04 4.71 2.17"}}, {"copies": 4, "per_nm²": 3.4, "each_further_copy_eV": {"rev-vdW-DF2": -3.35, "r²SCAN+rVV10": -3.57, "optB88-vdW": -3.45, "RPBE": -3.03, "range": "0.54 eV, 16% of their mean size (0.22 eV without RPBE)", "signs": "agree"}, "mean_of_all_copies_eV": {"rev-vdW-DF2": -3.37, "r²SCAN+rVV10": -3.59, "optB88-vdW": -3.46, "RPBE": -3.07}, "in_rev-vdW-DF2": {"copies_by_their_bonds": {"Cl to 2 Sc": 4}, "bonds_to_the_slab_Å": {"Cl–Sc": "2.57"}, "to_the_nearest_other_copy_Å": "3.97", "mean_bader_charge_e": -0.72, "work_function_eV": 4.55, "largest_move_of_a_slab_atom_Å": 0.24, "the_last_copy's_wavenumbers_cm-1": "98 116 223", "structure_Å": "Cl 6.59 10.09 2.13; Cl 9.51 7.40 2.13; Cl 1.63 4.71 2.13; Cl 4.56 2.02 2.13"}}, {"copies": 6, "per_nm²": 5.2, "each_further_copy_eV": {"rev-vdW-DF2": -2.88, "r²SCAN+rVV10": -3.05, "optB88-vdW": -2.99, "RPBE": -2.5, "range": "0.55 eV, 19% of their mean size (0.17 eV without RPBE)", "signs": "agree"}, "mean_of_all_copies_eV": {"rev-vdW-DF2": -3.2, "r²SCAN+rVV10": -3.41, "optB88-vdW": -3.3, "RPBE": -2.88}, "in_rev-vdW-DF2": {"copies_by_their_bonds": {"Cl to 2 Sc": 6}, "bonds_to_the_slab_Å": {"Cl–Sc": "2.49 to 2.66"}, "to_the_nearest_other_copy_Å": "3.78", "mean_bader_charge_e": -0.7, "work_function_eV": 5.29, "largest_move_of_a_slab_atom_Å": 0.4, "the_last_copy's_wavenumbers_cm-1": "90 138 220", "structure_Å": "Cl 7.12 4.80 2.18; Cl 1.10 10.01 2.18; Cl 10.04 2.11 2.18; Cl 4.03 7.31 2.18; Cl 4.56 2.02 2.22; Cl 6.58 10.10 2.22"}}, {"copies": 8, "per_nm²": 6.9, "each_further_copy_eV": {"rev-vdW-DF2": -2.77, "r²SCAN+rVV10": -2.94, "optB88-vdW": -2.88, "RPBE": -2.31, "range": "0.63 eV, 23% of their mean size (0.17 eV without RPBE)", "signs": "agree"}, "mean_of_all_copies_eV": {"rev-vdW-DF2": -3.09, "r²SCAN+rVV10": -3.29, "optB88-vdW": -3.2, "RPBE": -2.74}, "in_rev-vdW-DF2": {"copies_by_their_bonds": {"Cl to 2 Sc": 8}, "bonds_to_the_slab_Å": {"Cl–Sc": "2.55 to 2.56"}, "to_the_nearest_other_copy_Å": "3.66", "mean_bader_charge_e": -0.68, "work_function_eV": 5.78, "largest_move_of_a_slab_atom_Å": 0.43, "the_last_copy's_wavenumbers_cm-1": "90 153 225", "structure_Å": "Cl 1.63 4.71 2.21; Cl 1.18 10.10 2.21; Cl 6.59 10.09 2.21; Cl 7.03 4.71 2.21; Cl 4.11 7.40 2.21; Cl 4.56 2.02 2.21; Cl 9.96 2.02 2.21; Cl 9.51 7.40 2.21"}}, {"copies": 9, "per_nm²": 7.7, "each_further_copy_eV": {"rev-vdW-DF2": -1.53, "r²SCAN+rVV10": -1.67, "optB88-vdW": -1.6, "RPBE": -0.84, "range": "0.83 eV, 59% of their mean size (0.14 eV without RPBE)", "signs": "agree"}, "mean_of_all_copies_eV": {"rev-vdW-DF2": -2.92, "r²SCAN+rVV10": -3.11, "optB88-vdW": -3.02, "RPBE": -2.53}, "in_rev-vdW-DF2": {"copies_by_their_bonds": {"Cl to 2 Sc": 9}, "bonds_to_the_slab_Å": {"Cl–Sc": "2.48 to 2.65"}, "to_the_nearest_other_copy_Å": "3.16 to 3.51", "mean_bader_charge_e": -0.66, "work_function_eV": 5.89, "largest_move_of_a_slab_atom_Å": 0.63, "the_last_copy's_wavenumbers_cm-1": "114 161 227", "structure_Å": "Cl 1.72 4.70 2.20; Cl 9.66 6.96 2.23; Cl 6.13 10.20 2.23; Cl 6.95 4.72 2.20; Cl 4.13 7.31 2.20; Cl 9.82 2.46 2.23; Cl 9.29 10.09 2.21; Cl 4.54 2.11 2.20; Cl 2.54 -0.78 2.23"}}, {"copies": 10, "per_nm²": 8.6, "mean_of_all_copies_eV": {"rev-vdW-DF2": -2.78, "r²SCAN+rVV10": -2.97, "optB88-vdW": -2.88, "RPBE": -2.36}, "in_rev-vdW-DF2": {"copies_by_their_bonds": {"Cl to 2 Sc": 10}, "bonds_to_the_slab_Å": {"Cl–Sc": "2.39 to 2.71"}, "to_the_nearest_other_copy_Å": "3.12 to 3.27", "mean_bader_charge_e": -0.64, "work_function_eV": 5.96, "largest_move_of_a_slab_atom_Å": 0.99, "the_last_copy's_wavenumbers_cm-1": "161 193 255", "structure_Å": "Cl 2.00 5.10 2.32; Cl 1.40 9.65 2.21; Cl 6.49 9.99 2.17; Cl 6.58 4.89 2.21; Cl 4.21 7.50 2.17; Cl 5.02 1.84 2.21; Cl 9.61 1.63 2.32; Cl 9.30 7.85 2.21; Cl 1.91 1.97 2.32; Cl 9.70 4.75 2.30"}}, {"copies": 12, "per_nm²": 10.3, "mean_of_all_copies_eV": {"rev-vdW-DF2": -2.55, "r²SCAN+rVV10": -2.74, "optB88-vdW": -2.65, "RPBE": -2.07}, "in_rev-vdW-DF2": {"copies_by_their_bonds": {"Cl to 2 Sc": 12}, "bonds_to_the_slab_Å": {"Cl–Sc": "2.41 to 2.62"}, "to_the_nearest_other_copy_Å": "3.02 to 3.22", "mean_bader_charge_e": -0.62, "work_function_eV": 5.87, "largest_move_of_a_slab_atom_Å": 1.09, "the_last_copy's_wavenumbers_cm-1": "150 222 229", "structure_Å": "Cl 2.36 2.16 2.21; Cl 7.06 9.97 2.43; Cl 7.00 2.26 2.07; Cl 9.23 4.57 2.21; Cl 1.47 5.17 2.43; Cl 0.97 9.86 2.20; Cl 4.88 -0.16 2.21; Cl -1.08 7.64 2.20; Cl 6.71 6.89 2.21; Cl 4.59 4.47 2.07; Cl 3.64 7.53 2.43; Cl 10.12 1.56 2.43"}}], "denser_layers": "With 13 copies DFT's relaxations left no such layer: one of the slab's atoms left its site (4 starts). So the last row is where the search ended, and a real layer may saturate before or after it.", "whether_the_methods_agree_on_further_copies": {"margin_eV": 0.05, "on_each_member's_sign": {"agree": 5, "disagree": 0}, "on_each_pair's_order": {"agree": 10, "disagree": 0}}, "at_equilibrium": {"about": "Which of these counts, or none, has the lowest free energy under 10 Pa of Cl2 as an ideal gas. Every copy is given the last one's harmonic vibrations, or the nearest row's where that copy isn't bound as most are, with modes under 50 cm⁻¹ raised to that. The entropy of their arrangement is left out, so it's rough, and it says nothing of how fast the layer forms, or of whether it reacts instead.", "°C": [200, 300, 400], "copies": {"rev-vdW-DF2": ["12 or more", "12 or more", "12 or more"], "r²SCAN+rVV10": ["12 or more", "12 or more", "12 or more"], "optB88-vdW": ["12 or more", "12 or more", "12 or more"], "RPBE": ["12 or more", "9 or more", 8]}, "the_next_lowest_in_rev-vdW-DF2": ["10, at +1.60 eV a cell", "10, at +1.36 eV a cell", "10, at +1.12 eV a cell"]}, "doubts": ["Some of these results are doubtful; see the notes after them."], "notes_on_the_results": {"doubts": ["With 10, 12 in the cell, atoms of the slab move by up to 1.1 Å, which the listed structures don't show. So those energies include a lifting of atoms or a rebuilding of the face, which wasn't searched for itself. They can lie several eV a cell above the lowest, so no further copy's energy is listed between such a row and the next."]}, "run_times": ["a search for a fragment's layers with the learned potential PET-MAD (80 atoms): 1,259 s on 16 vCPUs (Intel Xeon).", "anneals by molecular dynamics, and relaxations with a learned potential, and not DFT, 8 runs (65 to 77 atoms): 23 to 101 s each on one shared H100.", "relaxations with a learned potential, and not DFT, 8 runs (65 to 77 atoms): 1 to 2 s each on one shared H100.", "rev-vdW-DF2 relaxation of a slab in our DFT code, 33 runs (64 to 77 atoms): 21 to 274 s each on 16 vCPUs (AMD EPYC, Intel Xeon).", "rev-vdW-DF2 single point on a slab in our DFT code, with a search for lower electronic states, 9 runs (64 to 76 atoms): 38 to 293 s each on 16 vCPUs (AMD EPYC, Intel Xeon).", "r²SCAN+rVV10 single point on a slab in our DFT code, with a search for lower electronic states, 8 runs (64 to 76 atoms): 65 to 907 s each on 16 vCPUs (AMD EPYC, Intel Xeon).", "optB88-vdW single point on a slab in our DFT code, with a search for lower electronic states, 8 runs (64 to 76 atoms): 33 to 125 s each on 16 vCPUs (AMD EPYC, Intel Xeon).", "RPBE single point on a slab in our DFT code, with a search for lower electronic states, 8 runs (64 to 76 atoms): 25 to 82 s each on 16 vCPUs (AMD EPYC, Intel Xeon).", "rev-vdW-DF2 force constants of an adsorbate by finite differences in our DFT code, 7 runs (65 to 76 atoms): 61 to 193 s each on 16 vCPUs (AMD EPYC, Intel Xeon)."]}